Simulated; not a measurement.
{"material": "amorphous Sr₀.₆Zr₀.₄O₁.₀₂N₀.₂₅ on GaN", "family": "amorphous insulators on GaN and silicon carbide", "design": {"channel": "GaN", "host": "Sr", "guest": "Zr", "share": 0.4, "nitrogen": 0.2}, "what": "one periodic stack of amorphous Sr₀.₆Zr₀.₄O₁.₀₂N₀.₂₅ and GaN(0001), with two interfaces", "formula": "Ga120Sr29Zr19H18N134O55", "method": "Quenched from the melt with the learned potential PET-MAD, and partly relaxed in r²SCAN with the channel's inner planes held. The barriers use this stack's line-up, HSE06 edges for the channel, and dielectric-dependent PBE0 edges for the vibrating glass. The channel is two mirrored halves, whose backs are capped with hydrogen and face each other across a gap.", "check_against_measurements": {"summary": "Barriers for holes were compared with 18 photoemission values from three groups, mostly of simple oxides on GaN. A change of insulator within one group's values was 0.63 eV off, against 1.03 eV for predicting no change, but among the metal oxides alone it was hardly better than predicting no change. Barriers for electrons failed the same check (1.6 eV off, no better than no change), and oxynitrides, the interface's own dipole and the other properties are unchecked.", "properties": {"barrier for holes": {"bar": "missed, with an error in a change of 0.63 eV, where 0.5 was allowed and predicting no change gives 1.03", "least_change_taken_as_resolved": "0.65 eV"}}, "failed": {"barrier for electrons": "an error in a change of 1.63 eV, against a bar of 0.50 and 1.60 for predicting no change"}}, "known_limit": "Against 12 measured cases on GaN and SiC, ten of this method's conduction edges were within about 0.8 eV, as often high as low. MgO's was about 3 eV too low, and that of an oxide of Al and Ti 1.5 eV too high. So a change in the barrier for electrons between insulators was no better than predicting none.", "caveats": ["By our own rule, a cell is partly crystallised if its cations' strongest Bragg peak is over half a perfect crystal's. Glassy ones have 0.15 to 0.4 of it, and some lie between.", "The hybrid's gaps of these glasses can miss those of real films by about 2 eV either way. Silica's is 9.9 eV against a measured 8.9 (Afanas'ev and Stesmans, 2000), and MgO's barriers on GaN are 2.3 eV for holes and 0.1 for electrons, against a measured 1.2 and 2.8 (Supardan and colleagues, 2019)."], "quench_ps": 13.8, "partly_crystallised": false, "strongest_bragg_peak_of_the_cations": 0.173, "barriers_ev": {"electrons": 0.956, "holes": -0.295}, "r2scan_gap_at_one_k_point_ev": 1.184, "largest_force_left_ev_angstrom": 0.06, "structure_from_learned_potential": {"lattice_angstrom": [[9.567, 5.524, 0.0], [-9.567, 5.524, 0.0], [0.0, 0.0, 51.74]], "sites_fractional": [["Ga", 0.0011, 0.5014, 0.5338], ["Ga", 0.1726, 0.8406, 0.539], ["Ga", 0.0029, 0.9998, 0.5442], ["Ga", 0.1678, 0.3357, 0.5428], ["Ga", 0.3327, 0.6675, 0.5439], ["Ga", 0.3356, 0.1721, 0.541], ["Ga", 0.5021, 0.5028, 0.5432], ["Ga", 0.6677, 0.8334, 0.5429], ["Ga", 0.5042, 0.0044, 0.5436], ["Ga", 0.6672, 0.3343, 0.5427], ["Ga", 0.8392, 0.6689, 0.5412], ["Ga", 0.8348, 0.1684, 0.5439], ["N", 0.169, 0.6693, 0.5289], ["N", 0.341, 0.007, 0.5291], ["N", 0.1652, 0.1666, 0.5302], ["N", 0.335, 0.5026, 0.5303], ["N", 0.5009, 0.835, 0.5307], ["N", 0.5037, 0.3391, 0.5296], ["N", 0.6715, 0.6693, 0.5305], ["N", 0.8364, 0.0011, 0.5314], ["N", 0.67, 0.1693, 0.5302], ["N", 0.8326, 0.4999, 0.5291], ["N", 0.0022, 0.8362, 0.5291], ["N", 0.9984, 0.3325, 0.5293], ["Ga", 0.1696, 0.6687, 0.4908], ["Ga", 0.336, 0.0021, 0.4917], ["Ga", 0.166, 0.166, 0.4924], ["Ga", 0.3338, 0.5004, 0.4926], ["Ga", 0.5003, 0.8339, 0.4927], ["Ga", 0.5005, 0.3346, 0.4921], ["Ga", 0.6665, 0.667, 0.4924], ["Ga", 0.8339, 0.9999, 0.4929], ["Ga", 0.667, 0.1667, 0.4926], ["Ga", 0.8307, 0.4995, 0.4909], ["Ga", 0.9999, 0.8345, 0.4917], ["Ga", 0.9995, 0.3303, 0.4912], ["N", 0.0, 0.5, 0.4797], ["N", 0.1667, 0.8333, 0.4797], ["N", 0.0, 0.0, 0.4797], ["N", 0.1667, 0.3333, 0.4797], ["N", 0.3333, 0.6667, 0.4797], ["N", 0.3333, 0.1667, 0.4797], ["N", 0.5, 0.5, 0.4797], ["N", 0.6667, 0.8333, 0.4797], ["N", 0.5, 0.0, 0.4797], ["N", 0.6667, 0.3333, 0.4797], ["N", 0.8333, 0.6667, 0.4797], ["N", 0.8333, 0.1667, 0.4797], ["Ga", 0.0, 0.5, 0.4419], ["Ga", 0.1667, 0.8333, 0.4419], ["Ga", 0.0, 0.0, 0.4419], ["Ga", 0.1667, 0.3333, 0.4419], ["Ga", 0.3333, 0.6667, 0.4419], ["Ga", 0.3333, 0.1667, 0.4419], ["Ga", 0.5, 0.5, 0.4419], ["Ga", 0.6667, 0.8333, 0.4419], ["Ga", 0.5, 0.0, 0.4419], ["Ga", 0.6667, 0.3333, 0.4419], ["Ga", 0.8333, 0.6667, 0.4419], ["Ga", 0.8333, 0.1667, 0.4419], ["N", 0.1667, 0.6667, 0.4295], ["N", 0.3333, 1.0, 0.4295], ["N", 0.1667, 0.1667, 0.4295], ["N", 0.3333, 0.5, 0.4295], ["N", 0.5, 0.8333, 0.4295], ["N", 0.5, 0.3333, 0.4295], ["N", 0.6667, 0.6667, 0.4295], ["N", 0.8333, 1.0, 0.4295], ["N", 0.6667, 0.1667, 0.4295], ["N", 0.8333, 0.5, 0.4295], ["N", 0.0, 0.8333, 0.4295], ["N", 1.0, 0.3333, 0.4295], ["Ga", 0.1667, 0.6667, 0.3917], ["Ga", 0.3333, 1.0, 0.3917], ["Ga", 0.1667, 0.1667, 0.3917], ["Ga", 0.3333, 0.5, 0.3917], ["Ga", 0.5, 0.8333, 0.3917], ["Ga", 0.5, 0.3333, 0.3917], ["Ga", 0.6667, 0.6667, 0.3917], ["Ga", 0.8333, 1.0, 0.3917], ["Ga", 0.6667, 0.1667, 0.3917], ["Ga", 0.8333, 0.5, 0.3917], ["Ga", 0.0, 0.8333, 0.3917], ["Ga", 1.0, 0.3333, 0.3917], ["N", 0.0, 0.5, 0.3793], ["N", 0.1667, 0.8333, 0.3793], ["N", 0.0, 0.0, 0.3793], ["N", 0.1667, 0.3333, 0.3793], ["N", 0.3333, 0.6667, 0.3793], ["N", 0.3333, 0.1667, 0.3793], ["N", 0.5, 0.5, 0.3793], ["N", 0.6667, 0.8333, 0.3793], ["N", 0.5, 0.0, 0.3793], ["N", 0.6667, 0.3333, 0.3793], ["N", 0.8333, 0.6667, 0.3793], ["N", 0.8333, 0.1667, 0.3793], ["Ga", 0.0, 0.5, 0.3415], ["Ga", 0.1667, 0.8333, 0.3415], ["Ga", 0.0, 0.0, 0.3415], ["Ga", 0.1667, 0.3333, 0.3415], ["Ga", 0.3333, 0.6667, 0.3415], ["Ga", 0.3333, 0.1667, 0.3415], ["Ga", 0.5, 0.5, 0.3415], ["Ga", 0.6667, 0.8333, 0.3415], ["Ga", 0.5, 0.0, 0.3415], ["Ga", 0.6667, 0.3333, 0.3415], ["Ga", 0.8333, 0.6667, 0.3415], ["Ga", 0.8333, 0.1667, 0.3415], ["N", 0.1667, 0.6667, 0.3291], ["N", 0.3333, 1.0, 0.3291], ["N", 0.1667, 0.1667, 0.3291], ["N", 0.3333, 0.5, 0.3291], ["N", 0.5, 0.8333, 0.3291], ["N", 0.5, 0.3333, 0.3291], ["N", 0.6667, 0.6667, 0.3291], ["N", 0.8333, 1.0, 0.3291], ["N", 0.6667, 0.1667, 0.3291], ["N", 0.8333, 0.5, 0.3291], ["N", 0.0, 0.8333, 0.3291], ["N", 1.0, 0.3333, 0.3291], ["H", 0.3333, 1.0, 0.3094], ["H", 0.1667, 0.1667, 0.3094], ["H", 0.3333, 0.5, 0.3094], ["H", 0.5, 0.8333, 0.3094], ["H", 0.6667, 0.6667, 0.3094], ["H", 0.6667, 0.1667, 0.3094], ["H", 0.8333, 0.5, 0.3094], ["H", 0.0, 0.8333, 0.3094], ["H", 1.0, 0.3333, 0.3094], ["Ga", 0.9983, 0.4976, 0.9949], ["Ga", 0.1706, 0.8296, 0.0064], ["Ga", 0.0036, 0.9898, 0.9968], ["Ga", 0.1546, 0.327, 0.9999], ["Ga", 0.346, 0.6493, 0.9988], ["Ga", 0.3351, 0.1841, 0.9991], ["Ga", 0.491, 0.5066, 0.9992], ["Ga", 0.665, 0.8344, 0.0117], ["Ga", 0.4951, 0.9991, 0.9963], ["Ga", 0.6655, 0.3276, 0.9987], ["Ga", 0.8216, 0.6514, 0.0003], ["Ga", 0.829, 0.155, 0.9989], ["N", 0.1763, 0.6624, 0.0103], ["N", 0.3324, 0.0071, 0.0108], ["N", 0.1596, 0.1603, 0.012], ["N", 0.3205, 0.4836, 0.0152], ["N", 0.4945, 0.8318, 0.0121], ["N", 0.5062, 0.3433, 0.0119], ["N", 0.6634, 0.6644, 0.0138], ["N", 0.8399, 0.9952, 0.0136], ["N", 0.6619, 0.1581, 0.0112], ["N", 0.833, 0.493, 0.0118], ["N", 0.9962, 0.8204, 0.0117], ["N", 0.9888, 0.3292, 0.0115], ["Ga", 0.1668, 0.6625, 0.0497], ["Ga", 0.3355, 0.0037, 0.05], ["Ga", 0.1661, 0.1666, 0.0496], ["Ga", 0.3317, 0.4975, 0.0513], ["Ga", 0.4948, 0.8334, 0.0509], ["Ga", 0.5015, 0.3351, 0.0496], ["Ga", 0.6661, 0.6624, 0.0517], ["Ga", 0.8386, 0.0041, 0.0513], ["Ga", 0.6666, 0.1659, 0.0492], ["Ga", 0.8339, 0.4979, 0.0495], ["Ga", 0.9978, 0.8325, 0.0503], ["Ga", 0.9989, 0.3336, 0.0492], ["N", 0.0, 0.5, 0.0626], ["N", 0.1667, 0.8333, 0.0626], ["N", 0.0, 0.0, 0.0626], ["N", 0.1667, 0.3333, 0.0626], ["N", 0.3333, 0.6667, 0.0626], ["N", 0.3333, 0.1667, 0.0626], ["N", 0.5, 0.5, 0.0626], ["N", 0.6667, 0.8333, 0.0626], ["N", 0.5, 0.0, 0.0626], ["N", 0.6667, 0.3333, 0.0626], ["N", 0.8333, 0.6667, 0.0626], ["N", 0.8333, 0.1667, 0.0626], ["Ga", 0.0, 0.5, 0.1004], ["Ga", 0.1667, 0.8333, 0.1004], ["Ga", 0.0, 0.0, 0.1004], ["Ga", 0.1667, 0.3333, 0.1004], ["Ga", 0.3333, 0.6667, 0.1004], ["Ga", 0.3333, 0.1667, 0.1004], ["Ga", 0.5, 0.5, 0.1004], ["Ga", 0.6667, 0.8333, 0.1004], ["Ga", 0.5, 0.0, 0.1004], ["Ga", 0.6667, 0.3333, 0.1004], ["Ga", 0.8333, 0.6667, 0.1004], ["Ga", 0.8333, 0.1667, 0.1004], ["N", 0.1667, 0.6667, 0.1128], ["N", 0.3333, 1.0, 0.1128], ["N", 0.1667, 0.1667, 0.1128], ["N", 0.3333, 0.5, 0.1128], ["N", 0.5, 0.8333, 0.1128], ["N", 0.5, 0.3333, 0.1128], ["N", 0.6667, 0.6667, 0.1128], ["N", 0.8333, 1.0, 0.1128], ["N", 0.6667, 0.1667, 0.1128], ["N", 0.8333, 0.5, 0.1128], ["N", 0.0, 0.8333, 0.1128], ["N", 1.0, 0.3333, 0.1128], ["Ga", 0.1667, 0.6667, 0.1506], ["Ga", 0.3333, 1.0, 0.1506], ["Ga", 0.1667, 0.1667, 0.1506], ["Ga", 0.3333, 0.5, 0.1506], ["Ga", 0.5, 0.8333, 0.1506], ["Ga", 0.5, 0.3333, 0.1506], ["Ga", 0.6667, 0.6667, 0.1506], ["Ga", 0.8333, 1.0, 0.1506], ["Ga", 0.6667, 0.1667, 0.1506], ["Ga", 0.8333, 0.5, 0.1506], ["Ga", 0.0, 0.8333, 0.1506], ["Ga", 1.0, 0.3333, 0.1506], ["N", 0.0, 0.5, 0.163], ["N", 0.1667, 0.8333, 0.163], ["N", 0.0, 0.0, 0.163], ["N", 0.1667, 0.3333, 0.163], ["N", 0.3333, 0.6667, 0.163], ["N", 0.3333, 0.1667, 0.163], ["N", 0.5, 0.5, 0.163], ["N", 0.6667, 0.8333, 0.163], ["N", 0.5, 0.0, 0.163], ["N", 0.6667, 0.3333, 0.163], ["N", 0.8333, 0.6667, 0.163], ["N", 0.8333, 0.1667, 0.163], ["Ga", 0.0, 0.5, 0.2008], ["Ga", 0.1667, 0.8333, 0.2008], ["Ga", 0.0, 0.0, 0.2008], ["Ga", 0.1667, 0.3333, 0.2008], ["Ga", 0.3333, 0.6667, 0.2008], ["Ga", 0.3333, 0.1667, 0.2008], ["Ga", 0.5, 0.5, 0.2008], ["Ga", 0.6667, 0.8333, 0.2008], ["Ga", 0.5, 0.0, 0.2008], ["Ga", 0.6667, 0.3333, 0.2008], ["Ga", 0.8333, 0.6667, 0.2008], ["Ga", 0.8333, 0.1667, 0.2008], ["N", 0.1667, 0.6667, 0.2132], ["N", 0.3333, 1.0, 0.2132], ["N", 0.1667, 0.1667, 0.2132], ["N", 0.3333, 0.5, 0.2132], ["N", 0.5, 0.8333, 0.2132], ["N", 0.5, 0.3333, 0.2132], ["N", 0.6667, 0.6667, 0.2132], ["N", 0.8333, 1.0, 0.2132], ["N", 0.6667, 0.1667, 0.2132], ["N", 0.8333, 0.5, 0.2132], ["N", 0.0, 0.8333, 0.2132], ["N", 1.0, 0.3333, 0.2132], ["H", 0.3333, 1.0, 0.2329], ["H", 0.1667, 0.1667, 0.2329], ["H", 0.3333, 0.5, 0.2329], ["H", 0.5, 0.8333, 0.2329], ["H", 0.6667, 0.6667, 0.2329], ["H", 0.6667, 0.1667, 0.2329], ["H", 0.8333, 0.5, 0.2329], ["H", 0.0, 0.8333, 0.2329], ["H", 1.0, 0.3333, 0.2329], ["Zr", 0.0415, 0.2157, 0.6617], ["O", 0.8219, 0.1528, 0.5795], ["N", 0.2956, 0.039, 0.8773], ["Sr", 0.261, 0.9962, 0.8274], ["N", 0.5137, 0.8636, 0.7187], ["Sr", 0.0954, 0.096, 0.8759], ["Zr", 0.3486, 0.2022, 0.7736], ["O", 0.5041, 0.4351, 0.9215], ["Sr", 0.6862, 0.129, 0.9332], ["O", 0.5638, 0.3064, 0.77], ["Zr", 0.3334, 0.4098, 0.9449], ["O", 0.0309, 0.978, 0.8305], ["Sr", 0.0006, 0.5344, 0.8242], ["O", 0.1846, 0.2043, 0.92], ["Sr", 0.3886, 0.1764, 0.6612], ["O", 0.6588, 0.3088, 0.963], ["Sr", 0.5211, 0.0957, 0.7236], ["O", 0.9354, 0.2369, 0.9207], ["Sr", 0.0906, 0.6716, 0.6638], ["Zr", 0.0184, 0.811, 0.5974], ["Sr", 0.7963, 0.0097, 0.723], ["N", 0.3297, 0.6442, 0.674], ["O", 0.8279, 0.5523, 0.7414], ["O", 0.6616, 0.3403, 0.5781], ["O", 0.8761, 0.6624, 0.5765], ["N", 0.0038, 0.9649, 0.9604], ["O", 0.491, 0.462, 0.6871], ["Sr", 0.7509, 0.287, 0.6559], ["O", 0.2468, 0.3053, 0.6634], ["O", 0.8742, 0.6688, 0.8083], ["O", 0.2258, 0.8371, 0.9217], ["O", 0.3479, 0.1967, 0.5765], ["O", 0.188, 0.857, 0.5742], ["Sr", 0.1165, 0.9034, 0.7396], ["Sr", 0.5012, 0.3075, 0.8761], ["Sr", 0.5055, 0.7103, 0.8319], ["O", 0.5556, 0.6118, 0.7938], ["O", 0.569, 0.3025, 0.6294], ["O", 0.3562, 0.2576, 0.9659], ["Sr", 0.7254, 0.8223, 0.955], ["O", 0.0117, 0.9733, 0.5803], ["Zr", 0.4629, 0.6492, 0.6004], ["O", 0.7289, 0.7831, 0.8536], ["O", 0.6156, 0.8526, 0.9199], ["O", 0.0088, 0.0406, 0.6433], ["Sr", 0.537, 0.9002, 0.6665], ["Sr", 0.7678, 0.6978, 0.7697], ["N", 0.4421, 0.5961, 0.9695], ["Sr", 0.631, 0.4455, 0.8148], ["Zr", 0.0199, 0.1508, 0.9451], ["Sr", 0.69, 0.5313, 0.6081], ["O", 0.4688, 0.9833, 0.9615], ["N", 0.3194, 0.6762, 0.5801], ["Sr", 0.3371, 0.5565, 0.7736], ["Sr", 0.3094, 0.0783, 0.9338], ["O", 0.3145, 0.1436, 0.7333], ["N", 0.0378, 0.5314, 0.8958], ["Sr", 0.7358, 0.5835, 0.6987], ["Zr", 0.6789, 0.4564, 0.938], ["O", 0.8708, 0.498, 0.6789], ["Sr", 0.0983, 0.4729, 0.6037], ["Zr", 0.3229, 0.704, 0.7116], ["O", 0.7667, 0.6214, 0.9657], ["Zr", 0.7634, 0.3677, 0.7613], ["Zr", 0.8107, 0.8607, 0.6467], ["Sr", 0.9786, 0.4249, 0.714], ["N", 0.0093, 0.7428, 0.8654], ["O", 0.4799, 0.8345, 0.6201], ["Zr", 0.4906, 0.183, 0.597], ["O", 0.2544, 0.5349, 0.8172], ["O", 0.7458, 0.0061, 0.6365], ["O", 0.8899, 0.7502, 0.6295], ["N", 0.5114, 0.0181, 0.5812], ["Zr", 0.2953, 0.3698, 0.8249], ["O", 0.7909, 0.8345, 0.6832], ["Sr", 0.3885, 0.7644, 0.9381], ["O", 0.8502, 0.3843, 0.7949], ["O", 0.3211, 0.7568, 0.8628], ["Zr", 0.3232, 0.8455, 0.6012], ["O", 0.1254, 0.7173, 0.6177], ["O", 0.2695, 0.5178, 0.9207], ["O", 0.1311, 0.2738, 0.8468], ["O", 0.5187, 0.5337, 0.5786], ["O", 0.3888, 0.2379, 0.8166], ["O", 0.6553, 0.8298, 0.58], ["O", 0.1374, 0.3302, 0.5767], ["O", 0.8014, 0.6336, 0.9133], ["Zr", 0.8948, 0.783, 0.8395], ["Zr", 0.056, 0.4446, 0.9302], ["Sr", 0.263, 0.323, 0.7166], ["Sr", 0.2247, 0.5032, 0.8731], ["N", 0.1368, 0.3336, 0.9633], ["O", 0.321, 0.49, 0.6223], ["O", 0.5472, 0.1163, 0.678], ["O", 0.2324, 0.5186, 0.7312], ["N", 0.7775, 0.2345, 0.7374], ["Sr", 0.6122, 0.6729, 0.8928], ["Sr", 0.004, 0.7446, 0.9435], ["Sr", 0.0165, 0.0835, 0.79], ["O", 0.5961, 0.6734, 0.6374], ["O", 0.818, 0.0902, 0.9654], ["O", 0.912, 0.9287, 0.7528], ["O", 0.9904, 0.3384, 0.6434], ["N", 0.0102, 0.5356, 0.9595], ["N", 0.2454, 0.3042, 0.7784], ["Sr", 0.171, 0.1888, 0.6038], ["O", 0.0028, 0.2131, 0.6987], ["N", 0.4385, 0.479, 0.8533], ["Zr", 0.675, 0.9953, 0.5989], ["O", 0.332, 0.0251, 0.621], ["Zr", 0.8685, 0.5411, 0.8858], ["Zr", 0.212, 0.8261, 0.8827], ["Zr", 0.407, 0.5288, 0.6595], ["O", 0.2071, 0.0015, 0.7819], ["O", 0.7065, 0.3552, 0.9083], ["O", 0.755, 0.4532, 0.8541], ["O", 0.1746, 0.7616, 0.7084]]}, "structure_after_r2scan": {"lattice_angstrom": [[9.567, 5.524, 0.0], [-9.567, 5.524, 0.0], [0.0, 0.0, 51.74]], "sites_fractional": [["Ga", 0.0011, 0.5019, 0.5345], ["Ga", 0.1729, 0.841, 0.5395], ["Ga", 0.0025, 0.9999, 0.5444], ["Ga", 0.1674, 0.3375, 0.5433], ["Ga", 0.3336, 0.6685, 0.5445], ["Ga", 0.3351, 0.173, 0.5414], ["Ga", 0.5024, 0.5034, 0.5435], ["Ga", 0.6679, 0.8342, 0.543], ["Ga", 0.5046, 0.0057, 0.544], ["Ga", 0.6669, 0.3346, 0.5426], ["Ga", 0.8393, 0.6693, 0.5416], ["Ga", 0.8347, 0.1687, 0.5437], ["N", 0.1692, 0.6698, 0.5292], ["N", 0.3409, 0.0082, 0.5293], ["N", 0.1649, 0.1679, 0.5305], ["N", 0.3356, 0.5034, 0.5305], ["N", 0.5016, 0.8363, 0.5307], ["N", 0.5032, 0.3395, 0.5296], ["N", 0.6719, 0.67, 0.5306], ["N", 0.8366, 0.0012, 0.5312], ["N", 0.6702, 0.1701, 0.53], ["N", 0.8329, 0.5006, 0.5291], ["N", 0.0027, 0.8367, 0.5292], ["N", 0.9986, 0.3332, 0.5293], ["Ga", 0.1696, 0.6688, 0.4912], ["Ga", 0.3361, 0.0025, 0.492], ["Ga", 0.1659, 0.1663, 0.4927], ["Ga", 0.3339, 0.5006, 0.4929], ["Ga", 0.5003, 0.8342, 0.493], ["Ga", 0.5003, 0.3347, 0.4923], ["Ga", 0.6666, 0.6672, 0.4926], ["Ga", 0.834, 0.9998, 0.493], ["Ga", 0.6668, 0.1666, 0.4927], ["Ga", 0.8308, 0.4996, 0.4912], ["Ga", 0.9999, 0.8346, 0.4919], ["Ga", 0.9996, 0.3305, 0.4914], ["N", 0.0, 0.5, 0.4797], ["N", 0.1667, 0.8333, 0.4797], ["N", 0.0, 0.0, 0.4797], ["N", 0.1667, 0.3333, 0.4797], ["N", 0.3333, 0.6667, 0.4797], ["N", 0.3333, 0.1667, 0.4797], ["N", 0.5, 0.5, 0.4797], ["N", 0.6667, 0.8333, 0.4797], ["N", 0.5, 0.0, 0.4797], ["N", 0.6667, 0.3333, 0.4797], ["N", 0.8333, 0.6667, 0.4797], ["N", 0.8333, 0.1667, 0.4797], ["Ga", 0.0, 0.5, 0.4419], ["Ga", 0.1667, 0.8333, 0.4419], ["Ga", 0.0, 0.0, 0.4419], ["Ga", 0.1667, 0.3333, 0.4419], ["Ga", 0.3333, 0.6667, 0.4419], ["Ga", 0.3333, 0.1667, 0.4419], ["Ga", 0.5, 0.5, 0.4419], ["Ga", 0.6667, 0.8333, 0.4419], ["Ga", 0.5, 0.0, 0.4419], ["Ga", 0.6667, 0.3333, 0.4419], ["Ga", 0.8333, 0.6667, 0.4419], ["Ga", 0.8333, 0.1667, 0.4419], ["N", 0.1667, 0.6667, 0.4295], ["N", 0.3333, 1.0, 0.4295], ["N", 0.1667, 0.1667, 0.4295], ["N", 0.3333, 0.5, 0.4295], ["N", 0.5, 0.8333, 0.4295], ["N", 0.5, 0.3333, 0.4295], ["N", 0.6667, 0.6667, 0.4295], ["N", 0.8333, 1.0, 0.4295], ["N", 0.6667, 0.1667, 0.4295], ["N", 0.8333, 0.5, 0.4295], ["N", 0.0, 0.8333, 0.4295], ["N", 1.0, 0.3333, 0.4295], ["Ga", 0.1667, 0.6667, 0.3917], ["Ga", 0.3333, 1.0, 0.3917], ["Ga", 0.1667, 0.1667, 0.3917], ["Ga", 0.3333, 0.5, 0.3917], ["Ga", 0.5, 0.8333, 0.3917], ["Ga", 0.5, 0.3333, 0.3917], ["Ga", 0.6667, 0.6667, 0.3917], ["Ga", 0.8333, 1.0, 0.3917], ["Ga", 0.6667, 0.1667, 0.3917], ["Ga", 0.8333, 0.5, 0.3917], ["Ga", 0.0, 0.8333, 0.3917], ["Ga", 1.0, 0.3333, 0.3917], ["N", 0.0, 0.5, 0.3793], ["N", 0.1667, 0.8333, 0.3793], ["N", 0.0, 0.0, 0.3793], ["N", 0.1667, 0.3333, 0.3793], ["N", 0.3333, 0.6667, 0.3793], ["N", 0.3333, 0.1667, 0.3793], ["N", 0.5, 0.5, 0.3793], ["N", 0.6667, 0.8333, 0.3793], ["N", 0.5, 0.0, 0.3793], ["N", 0.6667, 0.3333, 0.3793], ["N", 0.8333, 0.6667, 0.3793], ["N", 0.8333, 0.1667, 0.3793], ["Ga", 0.0, 0.5, 0.3415], ["Ga", 0.1667, 0.8333, 0.3415], ["Ga", 0.0, 0.0, 0.3415], ["Ga", 0.1667, 0.3333, 0.3415], ["Ga", 0.3333, 0.6667, 0.3415], ["Ga", 0.3333, 0.1667, 0.3415], ["Ga", 0.5, 0.5, 0.3415], ["Ga", 0.6667, 0.8333, 0.3415], ["Ga", 0.5, 0.0, 0.3415], ["Ga", 0.6667, 0.3333, 0.3415], ["Ga", 0.8333, 0.6667, 0.3415], ["Ga", 0.8333, 0.1667, 0.3415], ["N", 0.1667, 0.6667, 0.3291], ["N", 0.3333, 1.0, 0.3291], ["N", 0.1667, 0.1667, 0.3291], ["N", 0.3333, 0.5, 0.3291], ["N", 0.5, 0.8333, 0.3291], ["N", 0.5, 0.3333, 0.3291], ["N", 0.6667, 0.6667, 0.3291], ["N", 0.8333, 1.0, 0.3291], ["N", 0.6667, 0.1667, 0.3291], ["N", 0.8333, 0.5, 0.3291], ["N", 0.0, 0.8333, 0.3291], ["N", 1.0, 0.3333, 0.3291], ["H", 0.3333, 1.0, 0.3094], ["H", 0.1667, 0.1667, 0.3094], ["H", 0.3333, 0.5, 0.3094], ["H", 0.5, 0.8333, 0.3094], ["H", 0.6667, 0.6667, 0.3094], ["H", 0.6667, 0.1667, 0.3094], ["H", 0.8333, 0.5, 0.3094], ["H", 0.0, 0.8333, 0.3094], ["H", 1.0, 0.3333, 0.3094], ["Ga", 0.0006, 0.5, 0.9953], ["Ga", 0.1708, 0.8301, 0.0058], ["Ga", 0.0044, 0.9909, 0.9967], ["Ga", 0.1553, 0.3279, 0.0], ["Ga", 0.3469, 0.6504, 0.9983], ["Ga", 0.3363, 0.1859, 0.9989], ["Ga", 0.4911, 0.5074, 0.9987], ["Ga", 0.6658, 0.8351, 0.0111], ["Ga", 0.4962, 0.0001, 0.9964], ["Ga", 0.6665, 0.3294, 0.9983], ["Ga", 0.822, 0.6518, 0.9998], ["Ga", 0.8297, 0.1569, 0.9989], ["N", 0.1778, 0.6641, 0.0107], ["N", 0.333, 0.008, 0.0108], ["N", 0.1609, 0.1615, 0.0121], ["N", 0.3217, 0.4848, 0.0151], ["N", 0.4956, 0.8327, 0.0123], ["N", 0.5076, 0.3445, 0.0119], ["N", 0.664, 0.665, 0.0136], ["N", 0.8401, 0.9965, 0.0135], ["N", 0.6628, 0.1601, 0.0112], ["N", 0.8336, 0.4942, 0.0118], ["N", 0.9963, 0.821, 0.0117], ["N", 0.9896, 0.3302, 0.0118], ["Ga", 0.1673, 0.6629, 0.0495], ["Ga", 0.3353, 0.0038, 0.0497], ["Ga", 0.1663, 0.1668, 0.0494], ["Ga", 0.3317, 0.4976, 0.0511], ["Ga", 0.4949, 0.8334, 0.0506], ["Ga", 0.5018, 0.3355, 0.0493], ["Ga", 0.666, 0.6625, 0.0513], ["Ga", 0.8385, 0.004, 0.051], ["Ga", 0.6666, 0.1664, 0.049], ["Ga", 0.8337, 0.498, 0.0492], ["Ga", 0.9978, 0.8323, 0.05], ["Ga", 0.9988, 0.3337, 0.0492], ["N", 0.0, 0.5, 0.0626], ["N", 0.1667, 0.8333, 0.0626], ["N", 0.0, 0.0, 0.0626], ["N", 0.1667, 0.3333, 0.0626], ["N", 0.3333, 0.6667, 0.0626], ["N", 0.3333, 0.1667, 0.0626], ["N", 0.5, 0.5, 0.0626], ["N", 0.6667, 0.8333, 0.0626], ["N", 0.5, 0.0, 0.0626], ["N", 0.6667, 0.3333, 0.0626], ["N", 0.8333, 0.6667, 0.0626], ["N", 0.8333, 0.1667, 0.0626], ["Ga", 0.0, 0.5, 0.1004], ["Ga", 0.1667, 0.8333, 0.1004], ["Ga", 0.0, 0.0, 0.1004], ["Ga", 0.1667, 0.3333, 0.1004], ["Ga", 0.3333, 0.6667, 0.1004], ["Ga", 0.3333, 0.1667, 0.1004], ["Ga", 0.5, 0.5, 0.1004], ["Ga", 0.6667, 0.8333, 0.1004], ["Ga", 0.5, 0.0, 0.1004], ["Ga", 0.6667, 0.3333, 0.1004], ["Ga", 0.8333, 0.6667, 0.1004], ["Ga", 0.8333, 0.1667, 0.1004], ["N", 0.1667, 0.6667, 0.1128], ["N", 0.3333, 1.0, 0.1128], ["N", 0.1667, 0.1667, 0.1128], ["N", 0.3333, 0.5, 0.1128], ["N", 0.5, 0.8333, 0.1128], ["N", 0.5, 0.3333, 0.1128], ["N", 0.6667, 0.6667, 0.1128], ["N", 0.8333, 1.0, 0.1128], ["N", 0.6667, 0.1667, 0.1128], ["N", 0.8333, 0.5, 0.1128], ["N", 0.0, 0.8333, 0.1128], ["N", 1.0, 0.3333, 0.1128], ["Ga", 0.1667, 0.6667, 0.1506], ["Ga", 0.3333, 1.0, 0.1506], ["Ga", 0.1667, 0.1667, 0.1506], ["Ga", 0.3333, 0.5, 0.1506], ["Ga", 0.5, 0.8333, 0.1506], ["Ga", 0.5, 0.3333, 0.1506], ["Ga", 0.6667, 0.6667, 0.1506], ["Ga", 0.8333, 1.0, 0.1506], ["Ga", 0.6667, 0.1667, 0.1506], ["Ga", 0.8333, 0.5, 0.1506], ["Ga", 0.0, 0.8333, 0.1506], ["Ga", 1.0, 0.3333, 0.1506], ["N", 0.0, 0.5, 0.163], ["N", 0.1667, 0.8333, 0.163], ["N", 0.0, 0.0, 0.163], ["N", 0.1667, 0.3333, 0.163], ["N", 0.3333, 0.6667, 0.163], ["N", 0.3333, 0.1667, 0.163], ["N", 0.5, 0.5, 0.163], ["N", 0.6667, 0.8333, 0.163], ["N", 0.5, 0.0, 0.163], ["N", 0.6667, 0.3333, 0.163], ["N", 0.8333, 0.6667, 0.163], ["N", 0.8333, 0.1667, 0.163], ["Ga", 0.0, 0.5, 0.2008], ["Ga", 0.1667, 0.8333, 0.2008], ["Ga", 0.0, 0.0, 0.2008], ["Ga", 0.1667, 0.3333, 0.2008], ["Ga", 0.3333, 0.6667, 0.2008], ["Ga", 0.3333, 0.1667, 0.2008], ["Ga", 0.5, 0.5, 0.2008], ["Ga", 0.6667, 0.8333, 0.2008], ["Ga", 0.5, 0.0, 0.2008], ["Ga", 0.6667, 0.3333, 0.2008], ["Ga", 0.8333, 0.6667, 0.2008], ["Ga", 0.8333, 0.1667, 0.2008], ["N", 0.1667, 0.6667, 0.2132], ["N", 0.3333, 1.0, 0.2132], ["N", 0.1667, 0.1667, 0.2132], ["N", 0.3333, 0.5, 0.2132], ["N", 0.5, 0.8333, 0.2132], ["N", 0.5, 0.3333, 0.2132], ["N", 0.6667, 0.6667, 0.2132], ["N", 0.8333, 1.0, 0.2132], ["N", 0.6667, 0.1667, 0.2132], ["N", 0.8333, 0.5, 0.2132], ["N", 0.0, 0.8333, 0.2132], ["N", 1.0, 0.3333, 0.2132], ["H", 0.3333, 1.0, 0.2329], ["H", 0.1667, 0.1667, 0.2329], ["H", 0.3333, 0.5, 0.2329], ["H", 0.5, 0.8333, 0.2329], ["H", 0.6667, 0.6667, 0.2329], ["H", 0.6667, 0.1667, 0.2329], ["H", 0.8333, 0.5, 0.2329], ["H", 0.0, 0.8333, 0.2329], ["H", 1.0, 0.3333, 0.2329], ["Zr", 0.0395, 0.2121, 0.6633], ["O", 0.821, 0.1514, 0.5789], ["N", 0.2916, 0.0524, 0.8779], ["Sr", 0.2654, 0.0157, 0.8282], ["N", 0.5177, 0.8757, 0.7187], ["Sr", 0.0934, 0.1141, 0.8767], ["Zr", 0.3629, 0.2329, 0.7761], ["O", 0.4999, 0.4359, 0.9213], ["Sr", 0.6853, 0.129, 0.9324], ["O", 0.5807, 0.345, 0.7771], ["Zr", 0.3297, 0.4113, 0.9445], ["O", 0.0355, 0.9945, 0.8317], ["Sr", 0.9891, 0.5365, 0.8218], ["O", 0.1864, 0.212, 0.9209], ["Sr", 0.388, 0.1811, 0.6603], ["O", 0.6623, 0.3132, 0.9626], ["Sr", 0.5092, 0.1013, 0.7222], ["O", 0.9349, 0.2381, 0.9203], ["Sr", 0.0875, 0.7144, 0.6647], ["Zr", 0.0196, 0.8121, 0.5976], ["Sr", 0.7929, 0.0325, 0.7256], ["N", 0.3347, 0.655, 0.6741], ["O", 0.8152, 0.576, 0.741], ["O", 0.6596, 0.342, 0.5777], ["O", 0.8764, 0.6628, 0.5766], ["N", 0.0033, 0.9673, 0.9605], ["O", 0.4908, 0.4683, 0.6871], ["Sr", 0.756, 0.2985, 0.6581], ["O", 0.2452, 0.3118, 0.6645], ["O", 0.8684, 0.6815, 0.8082], ["O", 0.2265, 0.8485, 0.9215], ["O", 0.3458, 0.1994, 0.5767], ["O", 0.1887, 0.8577, 0.5744], ["Sr", 0.1229, 0.9354, 0.7413], ["Sr", 0.4971, 0.3095, 0.8748], ["Sr", 0.5007, 0.7353, 0.834], ["O", 0.5519, 0.649, 0.7949], ["O", 0.5729, 0.3037, 0.6292], ["O", 0.3606, 0.2644, 0.9662], ["Sr", 0.7222, 0.8214, 0.9545], ["O", 0.0116, 0.9747, 0.5803], ["Zr", 0.4663, 0.6517, 0.6009], ["O", 0.7295, 0.7857, 0.8535], ["O", 0.6156, 0.8562, 0.9199], ["O", 0.0163, 0.0383, 0.6451], ["Sr", 0.5453, 0.906, 0.667], ["Sr", 0.7609, 0.7211, 0.77], ["N", 0.4432, 0.5996, 0.9694], ["Sr", 0.6203, 0.4871, 0.8184], ["Zr", 0.0175, 0.152, 0.9453], ["Sr", 0.6913, 0.5319, 0.6085], ["O", 0.4704, 0.9831, 0.9617], ["N", 0.3219, 0.6791, 0.5805], ["Sr", 0.3254, 0.5761, 0.7752], ["Sr", 0.3129, 0.0878, 0.9332], ["O", 0.3279, 0.1753, 0.736], ["N", 0.0336, 0.5405, 0.898], ["Sr", 0.7346, 0.5925, 0.6986], ["Zr", 0.6753, 0.4568, 0.9371], ["O", 0.8846, 0.5172, 0.6792], ["Sr", 0.1049, 0.4793, 0.6068], ["Zr", 0.3249, 0.7228, 0.7113], ["O", 0.7659, 0.6217, 0.9653], ["Zr", 0.7663, 0.3951, 0.76], ["Zr", 0.8139, 0.8625, 0.6466], ["Sr", 0.982, 0.4358, 0.7148], ["N", 0.0089, 0.7469, 0.8653], ["O", 0.4833, 0.8387, 0.62], ["Zr", 0.49, 0.1853, 0.597], ["O", 0.2522, 0.5554, 0.8199], ["O", 0.7505, 0.0049, 0.636], ["O", 0.8947, 0.7497, 0.6301], ["N", 0.5112, 0.0203, 0.5812], ["Zr", 0.2927, 0.3885, 0.8263], ["O", 0.791, 0.8396, 0.6828], ["Sr", 0.3854, 0.7685, 0.9368], ["O", 0.9199, 0.4302, 0.7832], ["O", 0.3311, 0.7771, 0.8652], ["Zr", 0.3255, 0.8482, 0.6017], ["O", 0.1281, 0.7217, 0.6181], ["O", 0.2648, 0.5196, 0.9208], ["O", 0.1258, 0.2898, 0.8476], ["O", 0.5206, 0.5364, 0.5786], ["O", 0.3885, 0.2578, 0.8199], ["O", 0.6571, 0.8326, 0.5797], ["O", 0.1361, 0.3372, 0.5771], ["O", 0.7971, 0.6341, 0.9126], ["Zr", 0.9003, 0.7978, 0.8397], ["Zr", 0.0536, 0.447, 0.9306], ["Sr", 0.2728, 0.3464, 0.7172], ["Sr", 0.2198, 0.5213, 0.8729], ["N", 0.135, 0.333, 0.9638], ["O", 0.3235, 0.4923, 0.6224], ["O", 0.5442, 0.1182, 0.6765], ["O", 0.2345, 0.5397, 0.7314], ["N", 0.7574, 0.2571, 0.7338], ["Sr", 0.6069, 0.6729, 0.8923], ["Sr", 0.0018, 0.7449, 0.9423], ["Sr", 0.0272, 0.1082, 0.7919], ["O", 0.5982, 0.6754, 0.6369], ["O", 0.8176, 0.0937, 0.9655], ["O", 0.917, 0.9567, 0.7551], ["O", 0.9818, 0.322, 0.6429], ["N", 0.0199, 0.5446, 0.9604], ["N", 0.2566, 0.3314, 0.7815], ["Sr", 0.166, 0.1916, 0.6041], ["O", 0.0009, 0.222, 0.7001], ["N", 0.4403, 0.4985, 0.8543], ["Zr", 0.6764, 0.9967, 0.5989], ["O", 0.3312, 0.0283, 0.6207], ["Zr", 0.8679, 0.546, 0.8848], ["Zr", 0.2131, 0.8418, 0.8829], ["Zr", 0.4063, 0.5345, 0.6599], ["O", 0.2175, 0.031, 0.7832], ["O", 0.7016, 0.3563, 0.9074], ["O", 0.7625, 0.455, 0.8521], ["O", 0.1962, 0.8063, 0.708]]}, "definitions": "The barrier for holes is the channel's valence edge less the insulator's, and that for electrons is the insulator's conduction edge less the channel's. By our own rule, the glass's valence edge passes over one filled level for every 20 anions, which in oxides usually puts it 0.2 to 0.7 eV under the highest, and with nitrogen can put it further. Its conduction edge passes over up to as many empty levels that are spread over fewer than ten atoms.", "run_times": ["r²SCAN and HSE06 on the channel's crystal (4 atoms): 11 s on 16 vCPUs (Intel Xeon).", "melt, quench and vibrations of the glass with PET-MAD, 6 runs (102 atoms): 795 to 1,786 s each on 4 vCPUs (AMD EPYC, Intel Xeon).", "r²SCAN relaxation of the glass in the DFT code, 6 runs (102 atoms): 245 to 1,471 s each on 16 vCPUs (AMD EPYC, Intel Xeon).", "levels of the glass in the DFT code, once with HSE06 and twice with dielectric-dependent PBE0, 6 runs (102 atoms): 294 to 560 s each on 16 vCPUs (AMD EPYC, Intel Xeon).", "melt and quench of the insulator on the channel with PET-MAD, 10 runs (285 atoms): 606 to 1,648 s each on 16 vCPUs (AMD EPYC, Intel Xeon).", "r²SCAN relaxation of the stack in the DFT code, 10 runs (375 atoms): 519 to 2,625 s each on 16 vCPUs (AMD EPYC, Intel Xeon)."]}